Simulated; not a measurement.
{"formula": "Ta4AlC3", "space_group": "P6_3/mmc", "property": "relaxed structure and ground state", "method": {"name": "MS2", "program": "VASP 6.6.1", "in_general": "The crystal is relaxed with density functional theory in VASP, a plane-wave PAW code, using MS2, a meta-GGA functional, with spin. DFT starts from a learned potential's guess (PET-MAD or PET-OMat) where that lies near the starting structure, and from the starting structure too where the guess goes far. A few collinear magnetic orders are tried wherever a moment survives, and the relaxation keeps the starting symmetry unless such an order lowers it. All this is at 0 K, for perfectly ordered crystals, without zero-point energy, spin–orbit coupling, a Hubbard U or long-range dispersion forces. VASP gives the energies, forces and stresses, and our own optimiser moves the atoms and the cell, with the stress corrected for the finite cutoff. In our tests, runs on one structure settled in states up to 0.17 eV per atom apart, and volumes were up to 8% too small.", "caveats": ["Two forms have this group. This is β, with some Ta in trigonal prisms of C, and α is calculated apart."]}, "values": {"volume_Å3_per_atom": 12.56, "density_g_per_cm3": 13.01, "formation_energy_eV_per_atom": -0.495, "band_gap_eV": 0.0, "magnetic_order": "none"}, "structure": {"cell": {"a": 3.074, "c": 24.555}, "sites": [["Ta", "4f", "1/3", "2/3", 0.0548], ["Ta", "4f", "1/3", "2/3", 0.6594], ["Al", "2c", "1/3", "2/3", 0.25], ["C", "2a", 0, 0, 0], ["C", "4e", 0, 0, 0.1102]], "relaxed_in": "MS2", "starting_structure": "a calculated one from the Materials Project", "before_relaxation": {"space_group": "P6_3/mmc", "cell": {"a": 3.108, "c": 24.682}, "sites": [["Ta", "4f", "1/3", "2/3", 0.0546], ["Ta", "4f", "1/3", "2/3", 0.6592], ["Al", "2c", "1/3", "2/3", 0.25], ["C", "2a", 0, 0, 0], ["C", "4e", 0, 0, 0.1103]]}}, "notes_on_the_results": {"notes": ["Relaxed Ta₄AlC₃: space group P6_3/mmc, 16 atoms in the primitive cell, 12.56 Å³ per atom, 13.01 g/cm³", "Neighbours: Ta1 has 6 C (3 at 2.23 and 3 at 2.24 Å) and 12 Ta (6 at 3.07, 3 at 3.12 and 3 at 3.22 Å) [TaC₆ trigonal prism]. Ta2 has 3 C at 2.15 Å, 3 Al at 2.85 Å and 9 Ta (6 at 3.07 and 3 at 3.12 Å). Al has 6 Ta at 2.85 Å and 6 Al at 3.07 Å [anticuboctahedron]. C1 has 6 Ta at 2.23 Å. C2 has 6 Ta (3 at 2.15 and 3 at 2.24 Å).", "Formation energy: −0.495 eV per atom, from bcc Ta (space group Im-3m), fcc Al (space group Fm-3m) and graphite (space group P6_3/mmc).", "Magnetism: no moments. No lower state came from starting with parallel spins.", "Band gap (MS2): none, so it is a metal. Its electrons could fill whole bands, but these overlap the next by at least 1.70 eV. The density of states at the Fermi level, averaged over about 0.1 eV, is 0.26 per eV per atom."]}, "run_times": {"this_calculation": ["The learned potential PET-MAD, first guess at the structure, which DFT may not use (16 atoms): 8 s on 4 vCPUs (AMD EPYC).", "VASP, MS2 single point, 4 runs (16 atoms): from 3.6 min (36 k-points, spin-polarised, light settings) to 13 min (338 k-points) on 4 vCPUs, summing to 31 min.", "The learned potential PET-OMat, finite-difference Hessian to precondition DFT's relaxation, 2 runs (16 atoms): 8 to 10 s each on 4 vCPUs (AMD EPYC).", "VASP, MS2 relaxation, 2 runs (16 atoms): 7.2 min (200 k-points, 4 steps) and 28 min (338 k-points, 3 steps) on 16 vCPUs (AMD EPYC).", "VASP, MS2 single point with band energies (16 atoms, 338 k-points, bands at 90 k-points): 7.5 min on 16 vCPUs (AMD EPYC).", "Together these used 13 vCPU-hours."]}}